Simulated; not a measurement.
{"formula": "Cd2P3I", "space_group": "C2/c", "property": "Seebeck coefficient against doping and temperature", "of": {"carriers": "electrons"}, "method": {"name": "Boltzmann equation at a constant relaxation time, on HSE06's bands with spin–orbit coupling, as our own script fitted them to its levels and r²SCAN's", "program": "The DFT code and BoltzTraP2 26.3.1", "known_error": "In our only tests with gaps over 1 eV in r²SCAN, on three oxides and TiCoSb, whose gaps reach 2.2 eV, it fell short of all 14 measured coefficients, typically by a third."}, "notes": ["BoltzTraP2 interpolated the bands from 465 k-points that symmetry leaves distinct, and misses further points near the edges by about 2 meV.", "Each mass is that of one parabolic band with as many electrons and the same conductivity or Seebeck coefficient.", "The values without an axis are for grains of all orientations side by side. In so low a symmetry the axes are the conductivity's principal ones, which are found anew at each doping and temperature.", "While one sign of carrier conducts, the coefficient depends on how the relaxation time changes with energy, and not on its length. The second set of values has scattering in proportion to the density of states, which in doped crystals missed measurements by more, nearly always falling short, and sometimes had the wrong sign.", "Doping only moves the Fermi level in the static crystal's bands, which is crude at 10²¹ per cm³. Phonon drag and polarons are left out, and whether the crystal can be so doped or so heated isn't calculated.", "The remaining notes are on the crystal's structure and ground state.", "A measured crystal that otherwise matches it is reported with a distortion to a lower symmetry, which the calculated one lacks.", "The gap in r²SCAN is typically 20 to 30% too narrow, by our tests."], "caution": "Some of these results are doubtful; see the notes after them.", "values": {"net_doping_per_cm3": [1e+18, 1e+19, 1e+20, 1e+21], "seebeck_coefficient_microvolt_per_K": {"300 K": [-392, -203, -69, -37], "600 K": [-490, -296, -129, -66], "900 K": [-559, -363, -186, -94]}, "seebeck_coefficient_with_scattering_by_density_of_states_microvolt_per_K": {"300 K": [-340, -155, -36, 47], "600 K": [-429, -235, -71, 42], "900 K": [-483, -287, -106, 25]}, "seebeck_coefficient_by_axis_microvolt_per_K": {"best conducting": {"300 K": [-393, -204, -71, -27], "600 K": [-493, -298, -133, -53], "900 K": [-560, -364, -186, -79]}, "second": {"300 K": [-389, -200, -71, -36], "600 K": [-495, -300, -135, -63], "900 K": [-565, -369, -193, -91]}, "third": {"300 K": [-394, -205, -61, -58], "600 K": [-480, -286, -116, -95], "900 K": [-549, -353, -180, -124]}}, "conductivity_over_relaxation_time_1e18_per_ohm_m_s": {"300 K": [0.096, 0.94, 8.4, 47], "600 K": [0.088, 0.87, 8.0, 44], "900 K": [0.077, 0.77, 7.0, 41]}, "conductivity_over_relaxation_time_by_axis_1e18_per_ohm_m_s": {"best conducting": {"300 K": [0.12, 1.2, 11, 63], "600 K": [0.12, 1.2, 11, 58], "900 K": [0.1, 1.0, 9.5, 53]}, "second": {"300 K": [0.082, 0.8, 7.3, 47], "600 K": [0.075, 0.75, 7.0, 43], "900 K": [0.068, 0.68, 6.3, 40]}, "third": {"300 K": [0.08, 0.79, 6.7, 30], "600 K": [0.072, 0.71, 6.1, 31], "900 K": [0.061, 0.6, 5.2, 31]}}, "undoped_seebeck_coefficient_microvolt_per_K": {"900 K": -558}, "undoped_seebeck_coefficient_with_scattering_by_density_of_states_microvolt_per_K": {"900 K": -937}, "undoped_seebeck_coefficient_by_axis_microvolt_per_K": {"best conducting": {"900 K": -568}, "second": {"900 K": -426}, "third": {"900 K": -722}}, "undoped_conductivity_over_relaxation_time_1e18_per_ohm_m_s": {"900 K": 0.00012}, "undoped_conductivity_over_relaxation_time_by_axis_1e18_per_ohm_m_s": {"best conducting": {"900 K": 0.00016}, "second": {"900 K": 0.00012}, "third": {"900 K": 8.5e-05}}, "undoped_carriers_of_each_sign_per_cm3": {"900 K": 1200000000000000.0}, "fermi_level_above_the_conduction_band_bottom_eV": {"300 K": [-0.05, 0.02, 0.15, 0.45], "600 K": [-0.17, -0.04, 0.13, 0.43], "900 K": [-0.3, -0.12, 0.09, 0.4]}, "conductivity_mass_in_electron_masses": {"300 K": [0.29, 0.3, 0.34, 0.61], "600 K": [0.32, 0.32, 0.35, 0.64], "900 K": [0.36, 0.37, 0.4, 0.68]}, "seebeck_mass_in_electron_masses": {"300 K": [0.45, 0.46, 0.51, 1.2], "600 K": [0.49, 0.49, 0.53, 1.1], "900 K": [0.55, 0.56, 0.61, 1.1]}, "highest_power_factor_over_relaxation_time_1e10_W_per_m_K2_s": {"300 K": 6.3, "600 K": 19, "900 K": 37}, "doping_at_that_power_factor_per_cm3": {"300 K": 1e+21, "600 K": 1e+21, "900 K": 1e+21}, "seebeck_coefficient_at_that_power_factor_microvolt_per_K": {"300 K": -37, "600 K": -66, "900 K": -94}, "with_a_coefficient_of_at_least_100_microvolt_per_K": {"highest_power_factor_over_relaxation_time_1e10_W_per_m_K2_s": {"300 K": 4.4, "600 K": 13, "900 K": 35}, "doping_at_that_power_factor_per_cm3": {"300 K": 3e+19, "600 K": 2e+20, "900 K": 8e+20}, "seebeck_coefficient_at_that_power_factor_microvolt_per_K": {"300 K": -126, "600 K": -107, "900 K": -100}}, "gap_of_these_bands_eV": 1.79}, "structure": {"cell": {"a": 8.32, "b": 9.355, "c": 7.581, "beta": 99.5}, "sites": [["Cd", "8f", 0.2485, 0.1422, 0.221], ["P", "4e", 0, 0.305, 0.25], ["P", "8f", 0.1105, 0.4545, 0.461], ["I", "4e", 0, 0.8788, 0.25]], "relaxed_in": "r²SCAN", "starting_structure": "a measured one from the Crystallography Open Database"}, "ground_state": {"method": "r²SCAN", "program": "dft", "energy_above_hull_meV_per_atom": 4, "magnetic_order": "none"}, "notes_on_the_results": {"notes": ["The bands are r²SCAN's, corrected by a fit to HSE06's own levels at 38 k-points. Near the edges the fit misses a point that is left out of it by about 3 meV, on average.", "The bands have a gap of 1.79 eV, against a gap of 1.41 eV in r²SCAN with spin–orbit coupling.", "Within 0.3 eV of their bottom, the conduction bands have minima at a point near k = (0, 0.5, 0) (2 valleys). Here k is in the reciprocal axes of the conventional cell. Valleys with a barrier of under 15 meV between them count as one.", "The undoped values hang on the gap, and the coefficient above all on the assumption that electrons and holes have the same relaxation time. At 900 K they hold only for a perfect crystal, since a real one's defects can outnumber so few carriers. At 900 K the coefficient can be tens of μV/K off, since the sums count no state over 18 kT from the Fermi level. At 300 and 600 K the gap is too wide for the sums to give them.", "The highest power factor is sought among the dopings of 10¹⁷ to 10²¹ per cm³ that give the coefficient the carriers' own sign, and leave the Fermi level within 0.5 eV of the gap. At 300, 600 and 900 K it is still rising at one of those limits. At 300, 600 and 900 K its coefficient is under 100 μV/K in size, so the carriers' own conduction of heat would leave a poor thermoelectric.", "The remaining notes are on the crystal's structure and ground state.", "The crystal's relaxation began in space group Cc with 12 atoms in the primitive cell, and ended within 0.03 Å of the higher symmetry of space group C2/c."]}, "run_times": {"this_property": ["r²SCAN+SOC single point with band energies, 8 runs (12 atoms, 32 k-points): from 23 s (bands at 4 k-points) to 2.2 min (bands at 101 k-points) on 16 vCPUs, summing to 8.5 min.", "Gaussian-process model of a hybrid's correction to the bands, 3 runs: 1 s each on 4 vCPUs (Intel Xeon), summing to 3 s.", "HSE06+SOC single point with band energies, 3 runs (12 atoms, 18 k-points, light settings): from 3.3 min to 6.9 min (both of those: bands at 9 k-points) on 16 vCPUs (Intel Xeon), summing to 17 min.", "BoltzTraP2, band interpolation and Boltzmann transport (12 atoms, 7 bands, 465 irreducible k-points): 4 s on 4 vCPUs (Intel Xeon).", "BoltzTraP2, band interpolation and search for valleys (12 atoms, 7 bands, 465 irreducible k-points): 2 s on 4 vCPUs (Intel Xeon).", "Together these used 6.8 vCPU-hours."]}}